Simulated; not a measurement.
{"formula": "LaY4Ag", "space_group": "P4/mmm", "property": "magnetic moments under pressure", "method": {"name": "r²SCAN, from cells of slightly less and more volume with the shape and atoms relaxed, at 0 K", "program": "dft", "known_error": "In our tests of r²SCAN on three strongly magnetic metals, the net moment's fall with pressure was within 12% of the measured one in two of them, but three times too small in YFe₂, and in 29 crystals whose d ln m/d ln V was 1 or more, another meta-GGA found no magnetic order in half, and typically differed by a factor of two in the rest."}, "caution": "The crystal's structure or ground state is in some doubt; see the notes after the results.", "structure": {"cell": {"a": 3.69, "c": 13.523}, "sites": [["La", "1a", 0, 0, 0], ["Y", "2g", 0, 0, 0.3674], ["Y", "2h", 0.5, 0.5, 0.1862], ["Ag", "1d", 0.5, 0.5, 0.5]], "relaxed_in": "r²SCAN", "starting_structure": "a calculated one from the Alexandria database"}, "values": {"log_moment_slope_with_log_volume": 0.41, "hydrostatic_bulk_modulus_GPa": 43.0}, "ground_state": {"method": "r²SCAN", "program": "dft", "energy_above_hull_meV_per_atom": 33, "magnetic_order": "antiferromagnetic"}, "notes_on_the_results": {"notes": ["With 2% less and more volume (steps of 0.02 in ln V), and the shape and atoms relaxed, in the same magnetic order, the pressure changes by +0.89 and −0.83 GPa, which is a bulk modulus of 43.0 GPa. Each 1% of volume changes a by 0.33% and c by 0.34%.", "The integral of the spin density's size, which is 0.64 μB per atom, changes by −0.86% when squeezed and by +0.77% when stretched, so d ln m/d ln V is 0.41.", "The remaining notes are on the crystal's structure and ground state.", "DFT often gives a metal weak moments that the real one lacks, so this one's may not be real."]}, "run_times": {"this_property": ["r²SCAN relaxation in a fixed cell, 5 runs (12 atoms, 242 k-points, spin-polarised): from 14 s (1 step) to 84 s (3 steps) on 16 vCPUs, summing to 3.1 min."]}}